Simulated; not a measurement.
{"formula": "MnSn2O6", "space_group": "P4_2/mnm", "property": "magnetic ground state among collinear orders", "method": {"name": "r²SCAN+U (U = 1.7 eV on Mn)", "program": "dft", "known_error": "On oxides and halides with a U in our tests, it told rightly whether a magnet has a net moment or is an antiferromagnet in 158 of 184, missed measured ordered moments by 0.3 μB on average, and gave an order to 10 of 11 that really have none. Its competing phases and elements may have used one too. Put on one zero, their energies agreed within 0.13 meV per atom in nine of ten, but about one magnetic run in fifty ended in another state."}, "notes": ["The moments are spins alone, and a site's is that within a sphere whose radius is about 0.4 of its atom's shortest bond.", "The values with spin–orbit coupling rest on a further run, with no atom moved and the spins started along c. All the others leave it out.", "In our tests on oxides, the gap in r²SCAN with a U missed measured ones by 0.5 eV on average, and was about as often too wide as too narrow."], "caution": "Some of these results are doubtful; see the notes after them.", "structure": {"cell": {"a": 4.641, "c": 9.306}, "sites": [["Mn", "2a", 0, 0, 0], ["Sn", "4e", 0, 0, 0.3339], ["O", "4f", 0.2928, 0.2928, 0], ["O", "8j", 0.3123, 0.3123, 0.3425]], "relaxed_in": "r²SCAN+U (U = 1.7 eV on Mn)", "starting_structure": "a calculated one from the Alexandria database"}, "values": {"magnetic_order": "ferromagnetic", "kind_of_order_is_decided_in_this_method": true, "net_moment_μB_per_formula_unit": 3.0, "magnetisation_T": 0.35, "site_moments_μB": {"Mn": 2.67}, "with_spin_orbit": {"sizes_of_spin_moments_μB": {"Mn": 2.66}, "net_spin_moment_μB_per_formula_unit": 3.0}, "without_it_on_the_same_k_points": {"sizes_of_spin_moments_μB": {"Mn": 2.66}, "net_spin_moment_μB_per_formula_unit": 3.0}, "list_of_orders": [{"order": "parallel spins", "energy_meV_per_magnetic_atom": 0}, {"order": "spins opposed in 1/4 of the Mn–Mn pairs at 4.64 Å and 1/4 at 5.69 Å", "energy_meV_per_magnetic_atom": 1.4}, {"order": "spins opposed in half of the Mn–Mn pairs at 4.64 Å and half at 5.69 Å", "energy_meV_per_magnetic_atom": 2.9}, {"order": "spins opposed in none of the Mn–Mn pairs at 4.64 Å and half at 5.69 Å", "energy_meV_per_magnetic_atom": 4.3}, {"order": "spins opposed in all of the Mn–Mn pairs at 4.64 Å and half at 5.69 Å", "energy_meV_per_magnetic_atom": 4.5}]}, "ground_state": {"method": "r²SCAN+U", "program": "dft", "energy_above_hull_meV_per_atom": 40}, "notes_on_the_results": {"notes": ["By their coarse meshes of k-points, the list's energies can be several meV off.", "This is the lowest state found from seven collinear starts. The list's distances and energies, per Mn, are from rougher runs with fewer k-points, on the structure relaxed from parallel spins. With the full k-points, and relaxed only where that promised a gain, the best other state of short period lies 4.4 meV per Mn higher. An order that turns over less often, as with two layers up and two down, lies closer to parallel spins, at +1.6 meV per Mn with the full k-points, but isn't counted as the best other state. At least one more order whose period is longer than the shortest in its direction lies closer too, and isn't counted either. The list leaves out further states, from +8.8 up."]}}